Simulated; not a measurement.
{"formula": "InVCl2F", "space_group": "P4/mmm", "property": "relaxed structure and formation energy", "method": {"name": "r²SCAN+U (U = 1 eV on V)", "program": "dft", "known_error": "On oxides and halides with a U in our tests, it missed measured formation enthalpies by 0.03 eV per atom and volumes by 1% on average. Its competing phases and elements may have used any of our builds. Put on one zero, their energies agreed within 0.13 meV per atom in nine of ten, but about one magnetic run in fifty ended in another state."}, "notes": ["A learned potential took the relaxation's first steps, and DFT finished it. No distortion of lower symmetry was looked for, except any that an order of spins or orbitals brings, so the crystal may be unstable against one.", "The hull is built from a list of measured and predicted phases of these elements, in the same method. Most of those were relaxed by a learned potential and then loosely by DFT, which in a few left the potential's cell as it was.", "The energies of the metals with a U, and of O₂, F₂ and Cl₂, each have a shift that is fitted to measured formation enthalpies.", "In our tests on fluorides of Cr and Co, the method favoured the metal's higher valence by about 0.2 eV per metal atom, which bears on the energy above the hull.", "The formation energy is relative to tetragonal In, V's fitted energy, Cl₂'s fitted energy and F₂'s fitted energy.", "Our list of phases has no other structure of this formula, so none was compared.", "Its gap is called direct or indirect in the zone of the magnetic cell, which is twice as large as the crystal's primitive cell and folds its bands.", "In our tests on five chlorides and bromides, the gap in r²SCAN with a U was up to 1.5 eV too narrow. We have tested no fluoride, whose gap may be several eV too narrow.", "r²SCAN+U can choose the wrong magnetic order, or give one to a crystal that really has none."], "structure": {"cell": {"a": 5.083, "c": 4.082}, "sites": [["In", "1a", 0, 0, 0], ["V", "1d", 0.5, 0.5, 0.5], ["Cl", "2e", 0, 0.5, 0.5], ["F", "1c", 0.5, 0.5, 0]], "relaxed_in": "r²SCAN+U (U = 1 eV on V)", "before_relaxation": {"source": "a calculated one from the Alexandria database", "space_group": "P4/mmm", "cell": {"a": 5.163, "c": 4.161}, "sites": [["In", "1a", 0, 0, 0], ["V", "1d", 0.5, 0.5, 0.5], ["Cl", "2e", 0, 0.5, 0.5], ["F", "1c", 0.5, 0.5, 0]]}}, "values": {"formation_energy_eV_per_atom": -1.706, "energy_above_hull_meV_per_atom": 66, "band_gap_eV": 1.57, "gap_is_direct": true, "least_direct_gap_eV": 1.57, "density_g_per_cm3": 4.02, "volume_Å3_per_atom": 21.1, "magnetic_order": "antiferromagnetic", "kind_of_order_is_decided_in_this_method": true, "net_moment_μB_per_formula_unit": 0.0, "dimensions_of_bonding": 3, "is_polar": false, "nearest_neighbours_Å": {"V–F": 2.04, "V–Cl": 2.54, "In–Cl": 3.26}, "neighbours": {"In": "8 Cl at 3.26 Å [InCl₈ cube]", "V": "2 F at 2.04 Å (180° apart) and 4 Cl at 2.54 Å [VF₂Cl₄ octahedron]", "Cl": "2 V at 2.54 Å (180° apart) and 4 In at 3.26 Å", "F": "2 V at 2.04 Å (180° apart)"}, "shortest_distances_of_other_pairs_Å": {"In–F": 3.59}, "lowest_mixture_of_other_formulas": [{"formula": "InCl", "space_group": "P2_13", "share_of_atoms": 0.4, "formation_energy_eV_per_atom": -0.968, "structure_is_from": "the Materials Project"}, {"formula": "VCl2", "space_group": "P-3m1", "share_of_atoms": 0.3, "formation_energy_eV_per_atom": -1.615, "structure_is_from": "the Materials Project"}, {"formula": "VF2", "space_group": "P4_2/mnm", "share_of_atoms": 0.3, "formation_energy_eV_per_atom": -2.998, "structure_is_from": "the Materials Project"}], "energy_above_that_mixture_meV_per_atom": 66}, "notes_on_the_results": {"notes": ["Through its 8 Cl, In shares faces with 2 In, edges with 4 In and 8 V, and corners with 8 In. Through its 4 Cl and 2 F, V shares edges with 8 In, and corners with 6 V (V–F/Cl–V 180°).", "Occupations of the d shells' natural orbitals, out of 1 for each spin, with U = 1 eV on V: V, majority 0.99 × 3, 0.13, 0.12 and minority 0.11, 0.10, 0.04 × 2, 0.03."]}, "run_times": {"relaxation_and_ground_state": ["The learned potential PET-OMat, first guess at the structure, which DFT may not use (5 atoms): 9 s on 4 vCPUs (AMD EPYC).", "r²SCAN+U single point, 10 runs (spin-polarised): from 5 s (5 atoms, 96 k-points, light settings) to 7 s (10 atoms, 48 k-points, light settings) on 4 vCPUs (Intel Xeon), summing to 60 s.", "r²SCAN+U relaxation, 2 runs (5 atoms, spin-polarised): 11 s (96 k-points, 6 steps) and 13 s (350 k-points, 3 steps) on 4 vCPUs (Intel Xeon).", "r²SCAN+U relaxation (10 atoms, 192 k-points, spin-polarised, 4 steps): 14 s on 16 vCPUs (Intel Xeon).", "r²SCAN+U single point (5 atoms, 96 k-points, light settings): 4 s on 4 vCPUs (Intel Xeon).", "r²SCAN+U single point with band energies (10 atoms, 192 k-points, bands at 36 k-points, spin-polarised): 16 s on 16 vCPUs (Intel Xeon).", "r²SCAN+U single point with band energies (10 atoms, 192 k-points, bands at 14 k-points, spin-polarised): 16 s on 4 vCPUs (Intel Xeon).", "Together these used 16 vCPU-minutes."]}}